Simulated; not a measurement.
{"formula": "NbNiP", "space_group": "Pnma", "property": "phonon spectrum", "method": {"name": "harmonic phonons by finite displacements in r²SCAN", "program": "The DFT code for the forces and phonopy 4.13 for the interpolation, with our own scripts for the force constants and sums", "known_error": "In our tests on crystals that r²SCAN makes metals without moments, the entropy at 298 K was typically 2% from the measured one and at worst 13% too low (13 crystals), the highest optical frequency at Γ, without any longitudinal shift, typically 4% and at worst 14% (14), and the zone's boundary wasn't tested."}, "notes": ["The force constants are from frozen waves at 9 distinct wavevectors, on a superlattice that is at least 14 Å across.", "The electrons are smeared by 0.15 eV, which weakens any anomaly that comes from the Fermi surface.", "The sums over the modes are given whether or not the crystal survives to each temperature, and leave out anharmonicity, thermal expansion and the electrons' part.", "The k-points can move a metal's low modes far: in our tests a denser mesh raised one by half in one metal, and made a large imaginary one real in another.", "An instability that the Fermi surface causes between the calculated wavevectors could be missed, as could a weak one to a uniform strain.", "The Debye temperature is that of a Debye spectrum with the same mean frequency, and can lie far from the usual one, which rests on the sound waves.", "The dispersion's lines are in the reciprocal axes of the conventional cell, and run from Γ up to the wave that doubles the primitive cell. A point with * is interpolated, which is least sure for the lowest branches, and can make a real mode imaginary.", "Wavevectors q are in the reciprocal axes of the conventional cell."], "caution": "Some of these results are doubtful; see the notes after them.", "values": {"has_imaginary_modes": false, "highest_frequency_cm-1": 409, "optical_frequencies_at_gamma_cm-1": [125, 127, 129, 148, 163, 169, 177, 178, 183, 187, 187, 196, 200, 203, 211, 211, 220, 221, 236, 237, 237, 312, 339, 340, 342, 357, 364, 365, 368, 372, 375, 402, 408], "frequencies_at_zone_boundary_cm-1": {"q = (0, 0, 1/2)": [80, 80, 87, 87, 140, 140, 150, 150, 169, 169, 176, 176, 190, 190, 193, 193, 194, 194, 206, 206, 225, 225, 246, 246, 330, 330, 343, 343, 363, 363, 371, 371, 374, 374, 402, 402], "q = (1/2, 0, 0)": [91, 91, 104, 104, 140, 140, 154, 154, 163, 163, 170, 170, 183, 183, 185, 185, 201, 201, 210, 210, 234, 234, 242, 242, 329, 329, 337, 337, 361, 361, 373, 373, 375, 375, 403, 403], "q = (1/2, 1/2, 0)": [108, 108, 108, 108, 157, 157, 157, 157, 172, 172, 172, 172, 188, 188, 188, 188, 218, 218, 218, 218, 235, 235, 235, 235, 330, 330, 330, 330, 381, 381, 381, 381, 401, 401, 401, 401], "q = (1/2, 0, 1/2)": [111, 111, 119, 119, 122, 122, 131, 131, 178, 178, 180, 180, 187, 187, 189, 189, 203, 203, 210, 210, 226, 226, 235, 235, 328, 328, 339, 339, 363, 363, 373, 373, 378, 378, 400, 400], "q = (1/2, 1/2, 1/2)": [118, 118, 118, 118, 153, 153, 153, 153, 165, 165, 165, 165, 196, 196, 196, 196, 220, 220, 220, 220, 229, 229, 229, 229, 330, 330, 330, 330, 381, 381, 381, 381, 401, 401, 401, 401], "q = (0, 1/2, 1/2)": [127, 127, 139, 139, 149, 149, 155, 155, 171, 171, 179, 179, 187, 187, 194, 194, 205, 205, 208, 208, 230, 230, 232, 232, 329, 329, 338, 338, 364, 364, 390, 390, 393, 393, 408, 408], "q = (0, 1/2, 0)": [127, 127, 137, 137, 141, 141, 150, 150, 161, 161, 175, 175, 179, 179, 201, 201, 205, 205, 215, 215, 225, 225, 236, 236, 328, 328, 337, 337, 362, 362, 390, 390, 393, 393, 404, 404]}, "dispersion_cm-1": {"(ζ, 0, 0)": {"ζ = 0": [0, 0, 0, 125, 127, 129, 148, 163, 169, 177, 178, 183, 187, 187, 196, 200, 203, 211, 211, 220, 221, 236, 237, 237, 312, 339, 340, 342, 357, 364, 365, 368, 372, 375, 402, 408], "ζ = 1/4*": [50, 55, 89, 118, 132, 140, 143, 150, 162, 168, 177, 179, 181, 191, 195, 201, 203, 206, 210, 211, 223, 237, 240, 240, 319, 336, 337, 340, 357, 365, 366, 369, 373, 386, 391, 409], "ζ = 1/2": [91, 91, 104, 104, 140, 140, 154, 154, 163, 163, 170, 170, 183, 183, 185, 185, 201, 201, 210, 210, 234, 234, 242, 242, 329, 329, 337, 337, 361, 361, 373, 373, 375, 375, 403, 403]}, "(0, ζ, 0)": {"ζ = 0": [0, 0, 0, 125, 127, 129, 148, 163, 169, 177, 178, 183, 187, 187, 196, 200, 203, 211, 211, 220, 221, 236, 237, 237, 312, 339, 340, 342, 357, 364, 365, 368, 372, 375, 402, 408], "ζ = 1/4*": [83, 90, 123, 130, 130, 148, 156, 164, 166, 173, 175, 177, 189, 191, 195, 201, 205, 206, 210, 212, 214, 223, 232, 239, 319, 335, 337, 339, 362, 369, 376, 378, 385, 390, 394, 398], "ζ = 1/2": [127, 127, 137, 137, 141, 141, 150, 150, 161, 161, 175, 175, 179, 179, 201, 201, 205, 205, 215, 215, 225, 225, 236, 236, 328, 328, 337, 337, 362, 362, 390, 390, 393, 393, 404, 404]}, "(0, 0, ζ)": {"ζ = 0": [0, 0, 0, 125, 127, 129, 148, 163, 169, 177, 178, 183, 187, 187, 196, 200, 203, 211, 211, 220, 221, 236, 237, 237, 312, 339, 340, 342, 357, 364, 365, 368, 372, 375, 402, 408], "ζ = 1/4*": [42, 46, 75, 111, 117, 137, 156, 158, 170, 175, 179, 183, 184, 188, 195, 197, 197, 206, 209, 213, 219, 228, 241, 245, 319, 336, 342, 342, 359, 365, 366, 371, 373, 374, 401, 405], "ζ = 1/2": [80, 80, 87, 87, 140, 140, 150, 150, 169, 169, 176, 176, 190, 190, 193, 193, 194, 194, 206, 206, 225, 225, 246, 246, 330, 330, 343, 343, 363, 363, 371, 371, 374, 374, 402, 402]}}, "density_of_states": {"bin_width_cm-1": 25, "percent_of_modes": [0, 0, 1, 2, 6, 8, 12, 14, 14, 9, 0, 0, 1, 10, 7, 12, 3]}, "mean_frequency_cm-1": 240, "mean_frequency_by_element_cm-1": {"Nb": 187, "Ni": 195, "P": 337}, "debye_temperature_of_the_mean_frequency_K": 460, "widest_gap_cm-1": 65, "branch_groups": [{"branches": 24, "range_cm-1": [0, 247], "kinetic_energy_percent": {"Nb": 47, "Ni": 45}}, {"branches": 4, "range_cm-1": [312, 343], "kinetic_energy_percent": {"P": 79, "Ni": 15}}, {"branches": 8, "range_cm-1": [357, 409], "kinetic_energy_percent": {"P": 88}}], "zero_point_energy_meV_per_atom": 44.6, "vibrational_free_energy_meV_per_atom": {"50 K": 44, "100 K": 43, "200 K": 31, "298 K": 9, "600 K": -97, "1000 K": -296}, "vibrational_entropy_J_per_K_mol_atoms": {"50 K": 1.1, "100 K": 5.9, "200 K": 16.7, "298 K": 25.0, "600 K": 41.3, "1000 K": 53.8}, "isochoric_heat_capacity_J_per_K_mol_atoms": {"50 K": 3.3, "100 K": 11.2, "200 K": 19.3, "298 K": 22.1, "600 K": 24.2, "1000 K": 24.7}, "isochoric_specific_heat_at_298_K_J_per_g_K": 0.362, "mean_on_site_force_constant_N_per_m": {"Nb": 212, "Ni": 146, "P": 219}, "rms_displacement_along_one_axis_at_298_K_Å": {"Nb": 0.058, "Ni": 0.069, "P": 0.062}, "rms_displacement_along_one_axis_at_0_K_Å": {"Nb": 0.033, "Ni": 0.041, "P": 0.043}, "rms_displacement_by_axis_at_298_K_Å": {"Nb": {"a": 0.056, "b": 0.061, "c": 0.057}, "Ni": {"a": 0.07, "b": 0.068, "c": 0.07}, "P": {"a": 0.06, "b": 0.058, "c": 0.067}}}, "structure": {"cell": {"a": 6.115, "b": 3.577, "c": 7.057}, "sites": [["Nb", "4c", 0.0209, 0.25, 0.1667], ["Ni", "4c", 0.1508, 0.25, 0.5684], ["P", "4c", 0.2842, 0.25, 0.8791]], "relaxed_in": "r²SCAN", "starting_structure": "a calculated one from the Materials Project"}, "ground_state": {"method": "r²SCAN", "program": "dft", "energy_above_hull_meV_per_atom": 0, "magnetic_order": "none"}, "notes_on_the_results": {"notes": ["The zone's boundary is listed only where a wave doubles the cell. The softest mode there has 47% of its kinetic energy on Nb, 39% on Ni and 14% on P, and moves the atoms mostly along a. Ni moves furthest.", "It's calculated as a metal, without LO–TO splitting, so if the real crystal has a gap, the top of each band of modes may be too low."]}, "run_times": {"this_property": ["r²SCAN single point, 69 runs: from 13 s (12 atoms, 720 k-points) to 6.9 min (48 atoms, 180 k-points) on 16 vCPUs, summing to 2.1 h.", "phonopy, phonon spectrum and thermal properties from given force constants (12 atoms): 2 s on 4 vCPUs (AMD EPYC).", "phonopy, phonon density of states from given force constants (12 atoms): 2 s on 4 vCPUs (AMD EPYC).", "phonopy, phonon dispersion from given force constants (12 atoms): 1 s on 4 vCPUs (AMD EPYC).", "Together these used 33 vCPU-hours."]}}